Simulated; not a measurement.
{"formula": "NiAlAs", "space_group": "F-43m", "property": "plasma frequency and Fermi velocity", "method": {"name": "r²SCAN", "program": "The DFT code and BoltzTraP2 26.3.1", "known_error": "In our tests on 28 metals, its plasma frequencies missed the measured ones by 13% in the median and were mostly too high, most of all in the magnets Fe and FeSn, at 1.7 and 2.6 times the measured."}, "notes": ["BoltzTraP2 interpolated the bands from 969 irreducible k-points. The sums over the Fermi surface are at 300 K, without spin–orbit coupling. The plasma frequency is Drude's, unscreened. All electrons are taken to have one mean free path λ, which isn't calculated. Correlations that make electrons heavier are left out."], "values": {"plasma_frequency_eV": 3.7, "rms_fermi_velocity_1e5_m_per_s": 6.11, "resistivity_times_mean_free_path_1e-16_ohm_m2": 23.8}, "structure": {"cell": {"a": 5.616}, "sites": [["Ni", "4a", 0, 0, 0], ["Al", "4c", 0.25, 0.25, 0.25], ["As", "4d", 0.75, 0.75, 0.75]], "relaxed_in": "r²SCAN", "starting_structure": "a calculated one from the Open Quantum Materials Database"}, "ground_state": {"method": "r²SCAN", "program": "dft", "energy_above_hull_meV_per_atom": 81, "magnetic_order": "none"}, "notes_on_the_results": {"notes": ["On their own k-mesh, these sums have 0.21 states per eV and atom at the Fermi level."]}, "run_times": {"this_property": ["r²SCAN single point with band energies, 7 runs (3 atoms, 1,024 k-points): from 3 s (bands at 72 k-points) to 8 s (bands at 969 k-points) on 4 vCPUs (AMD EPYC), summing to 36 s.", "BoltzTraP2, band interpolation and Boltzmann transport, 4 runs (3 atoms, 3 bands): from 8 s (72 irreducible k-points) to 22 s (969 irreducible k-points) on 4 vCPUs (AMD EPYC), summing to 50 s.", "Together these used 5.7 vCPU-minutes."]}}